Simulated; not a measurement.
{"step": "CHCHCCH* → C2H2* + CHC*", "face": "Mo(110)", "about": "Part of a network of reactions for the thermal atomic layer deposition of Mo on itself. The slab was cut from the crystal at rev-vdW-DF2's lattice (a = 3.149 Å), and is 6.7 Å thick, with its lowest 50% of atoms held. In rev-vdW-DF2's tests of this slab with Cl, CO and an adatom, a finer k-mesh than the energies' moved an energy of adsorption by up to 0.03 eV (1.5%), a wider cell (where the site was the same) by 0.02 eV (0.8%), and more held layers by 0.02 eV (0.9%), where the percentages are of those energies' mean size. ", "method": "Plane-wave PAW DFT in our DFT code. rev-vdW-DF2 made the structures and vibrations, from starts that learned potentials proposed, and r²SCAN+rVV10, optB88-vdW and RPBE are single points on those structures. optB88-vdW is close kin to rev-vdW-DF2, so their agreement shows little, and RPBE has no dispersion, so it binds large fragments too weakly. A star marks what is adsorbed. Each fragment is alone in its cell on a clean face, where a film that grows is crowded and rough. Energies are electronic, with no zero-point energy unless they say so. The slab is Mo64, with its lowest 32 atoms held, in a cell of 1.12 nm² by 22.5 Å, with a dipole correction. Its k-mesh is 2×2 shifted for structures and 3×3 for energies, which are extrapolated from a Gaussian smearing of 0.2 eV. Each energy had a search for lower electronic states. rev-vdW-DF2's also tested for a magnet, and the other methods have spin only where it found one. Wavenumbers are with the slab held still, so by the reduced mass the stretch of a bond to one of its atoms is too low, by up to about half where that atom is much the lighter. Reactants and products are each at their lowest found, and apart, from runs that aren't among those timed here. Atoms count as bonded within 1.22 times the sum of their covalent radii plus 0.1 Å, and hollows of different stacking aren't told apart.", "search": "The learned potential PET-MAD began 18 scans and 40 guesses with the bonds half made, and refined the lowest, which it also tried at 24 other places. Another learned potential climbed from 32 copies of the lowest tops. DFT tried 1 of the lowest paths, and a lower one may exist. Moves between sites and conformers are taken to be faster than the step. One calculator jumped between all these structures, which is the likely cause of any warning on its trajectory's energy.", "known_errors": ["Against 15 barriers of small molecules on Ru, Rh, Ir and NiAl, derived from measurements (three are those of functionals that match molecular beams, one of them RPBE), the mean absolute error was 0.41 eV (46% of the mean size) in rev-vdW-DF2, 0.50 (55%) in r²SCAN+rVV10, 0.35 (39%) in optB88-vdW and 0.16 (18%) in RPBE. On average rev-vdW-DF2 put the 7 from the gas 0.56 eV (77%) too low, the 5 splittings on the surface 0.29 eV (31%) too low and the 3 recombinations 0.28 eV (22%) too high. In rev-vdW-DF2, 29 differences between them of over 0.2 eV (0.87 on average) were 58% off, and 86% had the right sign. So rev-vdW-DF2 missed our pass mark (0.2 eV and 25%, with differences under 50% off and 85% right in sign). RPBE met it. Trends between faces are barely tested. No measured case had a halogen, a precursor or a large ligand, or was on Mo or a silicide.", "A random 162 steps were searched again on PET-MAD alone, about three times as hard and from another seed. In rev-vdW-DF2 its top was over 0.1 eV lower (about 14% of a typical barrier) in 24, and that much higher in 11. Only 10 of the lower ones were converged saddles that lead to the products, and those were at most 0.5 eV lower.", "As a test of the program alone, VASP made r²SCAN+rVV10 single points on the same structures for 1099 steps of smaller fragments without spin. Its barriers differed from our DFT code's by a mean 0.004 eV (0.6% of their mean size), and by at most 0.03."], "outcome": "The top is a saddle that was converged on DFT's forces, with a negative curvature along its mode. DFT relaxations from its two sides gave the structures before and after it. Those could stop at 0.05 eV/Å, so either may be a shelf and no true minimum.", "top_above_the_reactants_eV": {"rev-vdW-DF2": 0.41, "r²SCAN+rVV10": 0.4, "optB88-vdW": 0.46, "RPBE": 0.46, "range": "0.06 eV, 14% of their mean size (0.06 eV without RPBE)"}, "reaction_energy_eV": {"rev-vdW-DF2": -0.95, "r²SCAN+rVV10": -1.09, "optB88-vdW": -0.95, "RPBE": -0.97, "range": "0.14 eV, 14% of their mean size (0.14 eV without RPBE)", "signs": "agree"}, "rates": {"about": "By transition-state theory, at kT/h over the highest in free energy of the top and the two sides, with no tunnelling, diffusion or count of equivalent paths. Where two fragments meet, a constant is per site, and is to be multiplied by both coverages. The adsorbate's atoms vibrate harmonically on a rigid slab, with imaginary modes and those under 50 cm⁻¹ raised to that, which understates the entropy of what is loosely bound.", "°C": [200, 300, 400], "forward": {"rev-vdW-DF2_zero_point_change_to_the_top_eV": -0.05, "rev-vdW-DF2_prefactor_over_the_top_at_300_°C_per_s": "6.3e+12", "log10_rate_constant_per_s": {"rev-vdW-DF2": [8.9, 9.6, 10.1], "r²SCAN+rVV10": [9.0, 9.7, 10.2], "optB88-vdW": [8.4, 9.2, 9.8], "RPBE": [8.4, 9.2, 9.8], "range": [0.6, 0.5, 0.4], "range_without_RPBE": [0.6, 0.5, 0.4]}}, "backward": {"rev-vdW-DF2_zero_point_change_to_the_top_eV": -0.01, "rev-vdW-DF2_prefactor_over_the_top_at_300_°C_per_s": "6.6e+12", "log10_rate_constant_per_s": {"rev-vdW-DF2": [-1.6, 1.0, 2.7], "r²SCAN+rVV10": [-2.9, -0.2, 1.8], "optB88-vdW": [-2.1, 0.6, 2.4], "RPBE": [-2.3, 0.4, 2.3], "range": [1.3, 1.2, 0.9], "range_without_RPBE": [1.3, 1.2, 0.9]}}}, "in_rev-vdW-DF2": {"apart": {"CHCHCCH*": "C to 3 Mo (×3); C to 1 Mo", "C2H2*": "C to 3 Mo (×2)", "CHC*": "C to 3 Mo (×2)"}, "along_the_path": {"before": {"eV_against_the_top_on_the_structures_mesh": -0.31, "parting_C3–C4_Å": 1.47, "bonded": "C to 3 Mo (×4)"}, "top": {"eV_against_the_top_on_the_structures_mesh": 0.0, "parting_C3–C4_Å": 1.85, "bonded": "C to 3 Mo (×4)"}, "after": {"eV_against_the_top_on_the_structures_mesh": -0.28, "parting_C3–C4_Å": 2.42, "bonded": "C to 3 Mo (×4)"}}, "at_the_top": {"bonds_to_the_slab_Å": {"C1–Mo(s)": [2.18, 2.31, 2.33], "C3–Mo(s)": [2.08, 2.14, 2.2], "C4–Mo(s)": [2.27, 2.36, 2.38], "C6–Mo(s)": [2.18, 2.22, 2.27]}, "own_bonds_Å": {"C1–H2": 1.1, "C1–C3": 1.41, "C3–C4": 1.85, "C4–H5": 1.1, "C4–C6": 1.46, "C6–H7": 1.1}, "bader_charge_e": -2.13, "bader_charges_e": {"C1": -0.56, "H2": 0.06, "C3": -0.7, "C4": -0.4, "H5": 0.07, "C6": -0.66, "H7": 0.06}, "work_function_eV": {"clean": 4.84, "with_it": 4.43}, "d_band_centre_of_the_bonded_atoms_when_clean_eV": -0.21, "largest_move_of_a_slab_atom_Å": 0.27, "wavenumbers_cm-1": "272i 309 311 332 373 412 433 447 480 519 731 747 842 941 1015 1056 1160 1204 2929 2939 2999", "structure_Å": "C1 0.00 0.00 1.58; H2 0.38 -0.23 2.59; C3 -1.14 0.81 1.37; C4 -0.94 2.62 1.71; H5 -0.54 2.51 2.73; C6 -2.07 3.52 1.57; H7 -2.52 3.86 2.52; Mo(s) -1.51 -0.82 0.03; Mo(s) 0.38 1.74 0.08; Mo(s) 1.28 -0.88 0.06; Mo(s) -2.57 1.77 0.21; Mo(s) -0.61 4.28 0.08; Mo(s) -3.39 4.35 0.04"}}, "run_times": ["a search for a fragment's poses with the learned potential PET-MAD (71 atoms): 224 s on 16 vCPUs (AMD EPYC).", "a search for a step's saddles with the learned potential PET-MAD (71 atoms): 269 s on 16 vCPUs (AMD EPYC).", "rev-vdW-DF2 search for a saddle and its ends in our DFT code, with the learned potential PET-MAD choosing the steps (71 atoms): 254 s on 16 vCPUs (AMD EPYC).", "rev-vdW-DF2 relaxation of a slab in our DFT code (64 atoms): 29 s on 16 vCPUs (AMD EPYC).", "rev-vdW-DF2 single point on a slab in our DFT code, with a search for lower electronic states, 3 runs (64 to 71 atoms): 19 to 242 s each on 16 vCPUs (AMD EPYC).", "r²SCAN+rVV10 single point on a slab in our DFT code, with a search for lower electronic states, 2 runs (64 to 71 atoms): 117 to 123 s each on 16 vCPUs (AMD EPYC).", "optB88-vdW single point on a slab in our DFT code, with a search for lower electronic states, 2 runs (64 to 71 atoms): 37 to 51 s each on 16 vCPUs (AMD EPYC).", "RPBE single point on a slab in our DFT code, with a search for lower electronic states, 2 runs (64 to 71 atoms): 32 to 33 s each on 16 vCPUs (AMD EPYC).", "searches for saddles and their ends with a learned potential, and not DFT (71 atoms): 14 s on one shared H100.", "rev-vdW-DF2 force constants of an adsorbate by finite differences in our DFT code, 2 runs (71 atoms): 248 to 259 s each on 16 vCPUs (AMD EPYC)."]}